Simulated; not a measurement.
{"formula": "KCdGeAs2", "space_group": "P-1", "property": "refractive index and optical absorption", "method": {"name": "r²SCAN+rVV10 by independent particles, moved to HSE06's gap, without excitons, local fields, phonons or spin–orbit coupling", "program": "dft", "known_error": "In our tests on 54 crystals with direct gaps over 1.2 eV, it missed the refractive index measured below the gap by 3% on average, while Abbe numbers were about a quarter too high, and absorption near the edge was often only half the measured."}, "notes": ["The onsets share the error of HSE06's gap. In our tests on 150 semiconductors to which it gave 1 to 4 eV, HSE06 missed the measured gap by 0.3 eV on average, and was up to about 1 eV too narrow in ionic ones."], "caution": "The crystal's structure or ground state is in some doubt; see the notes after the results.", "values": {"refractive_index_at_long_wavelengths": 3.1, "electronic_permittivity": 9.58, "refractive_index_at_589_nm": 3.9, "refractive_index_at_589_nm_by_polarisation": {"nearly perpendicular to the bc plane": 3.51, "at 37° from c": 3.81, "at 20° from b": 4.34}, "birefringence_at_long_wavelengths": 0.32, "birefringence_at_589_nm": 0.829, "abbe_number": null, "onset_of_direct_absorption_at_1_per_μm_eV": 1.61, "onset_above_band_gap_eV": 0.28, "onset_of_direct_absorption_at_10_per_μm_eV": 2.08, "direct_absorption_at_589_nm_per_μm": 11, "efficiency_of_an_ideal_solar_cell_0.5_μm_thick_by_direct_absorption_percent": 23.9}, "structure": {"cell": {"a": 7.96, "b": 8.376, "c": 8.704, "alpha": 71.16, "beta": 75.23, "gamma": 73.76}, "sites": [["K", "2i", 0.0442, 0.2299, 0.1777], ["K", "2i", 0.0601, 0.1942, 0.6899], ["Cd", "2i", 0.4749, 0.8286, 0.6664], ["Cd", "2i", 0.4934, 0.8987, 0.1855], ["Ge", "2i", 0.3397, 0.5515, 0.5268], ["Ge", "2i", 0.4537, 0.5857, 0.0995], ["As", "2i", 0.2494, 0.4444, 0.3333], ["As", "2i", 0.2577, 0.8704, 0.465], ["As", "2i", 0.2704, 0.4088, 0.8206], ["As", "2i", 0.291, 0.8725, 0.9666]], "relaxed_in": "r²SCAN+rVV10", "starting_structure": "a measured one from the Crystallography Open Database"}, "ground_state": {"method": "r²SCAN+rVV10", "program": "dft", "energy_above_hull_meV_per_atom": 0, "magnetic_order": "none"}, "notes_on_the_results": {"notes": ["Every transition is moved up by 0.31 eV, which makes the least direct gap 1.44 eV, as in HSE06. The band gap in HSE06 is 1.33 eV, and without phonons nothing is absorbed between the two.", "The transition across r²SCAN+rVV10's least direct gap, at Γ, is weak: its Kane energy 2|p|²/m is 0.85 eV, as a mean over polarisations. The first transition at that point whose mean Kane energy is 1 eV or more lies 0.54 eV higher.", "Some polarisation reaches 1 per μm at 1.44 eV, and at 1.95 eV all of them do, a spread of 0.51 eV. The first polarisation lies at 9° from c and the last along a, 79° apart. In between, the strongest absorption falls back to 1.6 per μm, at 1.91 eV.", "Up to 8 eV, the mean ε₂, smoothed by 0.1 eV, has a peak of 14 at 4.0 eV.", "Light of 589 nm lies above the direct gap, so the index there is the real part of a complex one, which we haven't tested and which can change fast with the wavelength. The mean index doesn't rise from 656 nm to 486, where it is 3.71 and 3.69, so it has no Abbe number.", "Sunlight (AM1.5G) offers 35.3 mA/cm² above the band gap of 1.33 eV, of which a film 500 nm thick on a mirror, with no reflection at its front, absorbs 25.4 by direct transitions. With only the radiative loss of a perfect absorber with that gap, a film's efficiency would be 23.9%.", "The remaining notes are on the crystal's structure and ground state.", "At its size, the gap in r²SCAN+rVV10 is typically 20 to 40% too narrow, by our tests, and can be under half the real one."]}, "run_times": {"this_property": ["HSE06 single point with band energies (20 atoms, 24 k-points, bands at 6 k-points): 35 s on 32 vCPUs (AMD EPYC).", "r²SCAN+rVV10 single point with independent-particle optics (20 atoms, 36 k-points, 240 bands, k·p interpolation between the k-points): 46 s on 16 vCPUs (AMD EPYC).", "r²SCAN+rVV10 single point with independent-particle optics (20 atoms, 36 k-points, 1 k-point for the optics, 31 empty bands): 31 s on 16 vCPUs (AMD EPYC).", "Together these used 39 vCPU-minutes."]}}